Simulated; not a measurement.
{"formula": "ZnInGaO4", "space_group": "R3m", "property": "point defect", "of": {"defect": "Sc on Ga's site"}, "method": {"name": "r²SCAN supercell at one k-point, searched from several starting structures in PBEsol, corrected for its size, and set against HSE06's band edges, with the energies of the states that are stable or nearly so from a larger supercell of 175 atoms", "program": "VASP 6.6.1, with our DFT code for the band edges and the permittivity, and pydefect 0.10.1 for the correction", "known_error": "This sort of defect wasn't checked systematically, but donors' levels deeper than 0.1 eV were 0.4 eV from measured ones on average, and anion vacancies' 0.6 eV; formation energies were 0.5 eV off for Schottky and Frenkel pairs, nearly all in halides, and a like calculation of neutral oxygen vacancies was 0.8 eV off; those tests had no larger supercell. This method failed a later check on 3d metals on a host atom's site, though it would have passed without the cases in Ge. It missed 8 of 35 measured levels, and we allowed at most a fifth. With each missed one put at a band edge, it was off by 19% of the gap on average, and a guess of mid-gap by 23%. That leaves out 10 more, which it hadn't been run for. Of the 19 in hosts other than Ge it missed 1, and was off by 10%, against that guess's 24%."}, "notes": ["Charges from +2 to −2 were calculated, in a supercell of 63 atoms whose images lie 9.9 Å apart. There, at one mean-value k-point, away from Γ, VASP relaxed 22 defect structures with PBEsol, and then, with r²SCAN, the best at each charge that the defect held. A relaxation stops, often at its first step in the second functional, once it is predicted to gain under 4 meV more in the first or 8 meV in the second, and that gain is counted. One that runs out of steps may have up to 50 meV left. The size correction (after Kumagai and Oba) uses a static permittivity of 9.4 to 13.0 by axis.", "Where Sc has a partly filled d or f shell, its levels are less sure, since r²SCAN misplaces such a shell.", "O₂ is taken as no richer than at 1000 K and 1 bar, and all else is at 0 K.", "The remaining notes are on the crystal's structure and ground state.", "The gap of an oxide of Zn, Cd, In or tetravalent Sn in r²SCAN is often half the real one."], "caution": "Some of these results are doubtful; see the notes after them.", "values": {"host_band_gap_eV": 3.01, "stable_charges": [0], "transition_levels": [], "formation_energy_with_fermi_level_at_valence_band_top_eV": {"0": 0.42}, "formation_energy_with_fermi_level_in_mid_gap_eV": 0.42, "growth_for_these_energies": {"favours_the_defect": "most", "chemical_potentials_from_elements_at_0_K_eV": {"Sc": -7.99, "Ga": -3.76}, "in_equilibrium_with": ["the phases into which the crystal would decompose, in its place", "solid ZnO from the Materials Project", "solid ZnGa₂O₄ from the Materials Project", "solid Sc₂O₃ from the Materials Project"]}}, "structure": {"cell": {"a": 3.311, "c": 25.764}, "sites": [["Zn", "3a", 0, 0, 0], ["In", "3a", 0, 0, 0.2157], ["Ga", "3a", 0, 0, 0.4316], ["O", "3a", 0, 0, 0.0977], ["O", "3a", 0, 0, 0.3553], ["O", "3a", 0, 0, 0.5074], ["O", "3a", 0, 0, 0.9235]], "relaxed_in": "r²SCAN", "starting_structure": "a calculated one from the Materials Project"}, "ground_state": {"method": "r²SCAN", "program": "our DFT code", "energy_above_hull_meV_per_atom": 22, "magnetic_order": "none"}, "notes_on_the_results": {"notes": ["Aligned by the mean electrostatic potential, HSE06's valence-band top lies 0.96 eV below r²SCAN's, and its conduction-band bottom 0.29 eV above r²SCAN's, whose gap is 1.76 eV with the supercell's settings. Unless it is said below, a deep level stays put while those edges move, so its depth changes by that edge's shift.", "With r²SCAN, VASP also relaxed the states that are stable or nearly so in a larger supercell, of 175 atoms whose images lie 12.8 Å apart, and corrected them likewise. That changed their energies by +0.03 eV at +1 with the hole trapped and −0.02 eV at 0. The results include those changes, while the structures, the relaxation that follows a capture and any other state's energy are the first cell's. Counting from the valence-band top, the first cell alone gave (+1/0) at 0.27 eV. Not all of that is settled.", "At a charge of 0, it has 5 O at 2.00 to 2.09 Å, where Ga had 5 O at 1.91 to 1.97 Å. At a charge of +1 the defect has the localised hole. 28% of its orbital is on one Zn, with 47% in all on four O nearby. The Zn's 4 bonds to O, of 1.96 to 1.99 Å, shorten by 0.02 Å.", "These energies put the crystal 22 meV per atom above its competing phases of other formulas, which is within the functional's error, so it is taken as level with them, which narrows the chemical potentials' range or fixes them.", "The following capture's numbers are only for information, and aren't settled, since the energy of one of its two charges isn't. At a charge of +1 the defect can capture an electron from the conduction-band bottom, which frees 2.78 eV. The atoms then move, by 2.2 amu^½ Å in mass-weighted distance, and give 0.72 eV to phonons, so the emission peaks at 2.06 eV. Of that relaxation, 0.29 eV is the correction for the cell's size, mostly for the ions' polarisation beyond it. The motion and its forces are only those within the cell. By the forces that set off that motion, the phonons' mean energy is 56 meV, and so the Huang–Rhys factor is 13. That makes the band 0.47 eV wide at half its height in the cold, and 0.53 eV at 300 K. The two states' parabolas cross 1.5 eV up, which is the classical barrier to capture without light. Any error in HSE06's gap passes into these energies.", "A hole traps itself beside it by 0.23 eV, and in the perfect crystal by perhaps 0.25 eV, so the defect hardly binds it, and the energy and levels at a charge of +1 aren't counted.", "These numbers aren't settled, and are only for information. With the Fermi level at the valence-band top, the formation energy came out at 1.11 eV at a charge of +2 and 0.19 eV at +1. A localised carrier's energy is from an orbital of the distorted cell without it, and moves with its band edge from r²SCAN to HSE06. Counted from the valence-band top, the runs put the level (+1/0) at 0.23 eV.", "In GaN, two holes that spread as far over their neighbours as this one still came out about 0.2 eV too deep in the larger supercell. An electron that might trap itself beside it wasn't sought. Only the nearest neighbours are listed, so longer bonds may be left out. HSE06 often makes so wide a gap too narrow, by a few tenths of an eV or, in the widest, by over 2 eV, so levels may lie further from one edge or both than is given, and one just inside the true gap may be missed. The edges' error also passes into the formation energies of charged states, and of those with a shallow or localised carrier.", "The functionals r²SCAN and HSE06 agree that this defect stays neutral, with no donor or acceptor level. Further charges may be stable in HSE06. The defect has no settled list of charges in DD-RSH-CAM. No level has a value in two of them. These results aren't independent: each hybrid starts from r²SCAN's structures and spins and tries no other charge, and r²SCAN takes HSE06's band edges.", "Across a series of dopants on Ga's site in this crystal, r²SCAN and HSE06 agree on the trend of the levels that both give as values. Among 9 dopants, 36 pairs of those levels have the same charges and lie at least 5% of the gap apart in some functional, and both put 36 of these pairs in the same order. That leaves out any level that one of them doesn't settle, on which they may agree less. On whether a dopant can turn positive, negative, both or neither anywhere in the gap, they agree for 14 of the 14 whose stable charges both give. DD-RSH-CAM has too few of those levels to be compared."]}, "run_times": {"this_property": ["Our DFT code, r²SCAN single point (7 atoms, 121 k-points): 4 s on 4 vCPUs (AMD EPYC).", "Our DFT code, HSE06 single point with band energies (7 atoms, 121 k-points, bands at 3 k-points): 31 s on 16 vCPUs (AMD EPYC).", "Our DFT code, r²SCAN single point with band energies (7 atoms, 432 k-points, bands at 4 k-points): 5 s on 4 vCPUs (AMD EPYC).", "Our DFT code, r²SCAN DFPT Γ-point phonons, permittivity and Born charges with their ground state (7 atoms, 256 k-points, further k-points of its own for the field's response): 15 s on 16 vCPUs (AMD EPYC).", "pydefect, finite-size charge corrections, 26 runs: 2 to 5 s each on 4 vCPUs (Intel Xeon), summing to 55 s.", "Its runs, timed or not, include those on the perfect crystal, and any on an element, but not those behind its hull of competing phases."]}}